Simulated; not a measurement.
{"formula": "AgCoS2", "space_group": "R3m", "property": "Bader charges", "method": {"name": "r²SCAN, with Bader's analysis of the density", "program": "our DFT code", "known_error": "In our tests on over 100 crystals, our DFT code's and VASP's mean charges of an element differed by 0.01 e in the median, and by about 0.3 e at most, in perchlorates, where our DFT code's match a calculation with all the electrons."}, "notes": ["Sites are numbered by element in the order of the structure's list, and are given only where an element's atoms differ by 0.05 e or more.", "A Bader charge is not an oxidation state: in a salt it's usually smaller, and in an alloy it also counts how the atoms share the space.", "Our own script averages the atoms' charges, and gives any maximum of the density on a bond between two like atoms of a non-metal or metalloid to those atoms.", "The remaining notes are on the crystal's structure and ground state.", "r²SCAN puts Cu's and Ag's filled d levels too high, so such a compound's gap is typically 0.6 to 1.1 eV too narrow, and can close."], "values": {"mean_charges_e": {"Ag": 0.4, "Co": 0.81, "S": -0.61}, "charges_of_unlike_sites_e": {"S1": -0.67, "S2": -0.55}, "mean_basin_volumes_Å3": {"Ag": 20.0, "Co": 9.0, "S": 18.2}}, "structure": {"cell": {"a": 3.365, "c": 20.04}, "sites": [["Ag", "3a", 0, 0, 0], ["Co", "3a", 0, 0, 0.156], ["S", "3a", 0, 0, 0.4295], ["S", "3a", 0, 0, 0.8791]], "relaxed_in": "r²SCAN", "starting_structure": "a calculated one from the Alexandria database"}, "ground_state": {"method": "r²SCAN", "program": "our DFT code", "energy_above_hull_meV_per_atom": 45, "magnetic_order": "none"}, "notes_on_the_results": {"notes": ["The remaining notes are on the crystal's structure and ground state.", "The crystal lies 45 meV per atom above another structure of this formula, one from OQMD in space group R-3m."]}, "run_times": {"this_property": ["Our DFT code, r²SCAN single point with Bader charges (4 atoms, 722 k-points): 10 s on 4 vCPUs (AMD EPYC)."]}}